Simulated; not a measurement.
{"formula": "RuOBr2", "space_group": "Immm", "property": "band gap", "method": {"name": "HSE06, without phonons or spin–orbit coupling", "program": "dft", "known_error": "In our one test on a magnet of a 4d or 5d metal HSE06's gap was about 2 eV wider than the measured one, and in 44 magnetic insulators of 3d metals it missed by 0.7 eV on average."}, "notes": ["Whether the gap is direct is judged in the zone of the magnetic cell, which is twice as large as the crystal's primitive cell and folds its bands.", "An atomic sphere holds only a third to three quarters of a 4d or 5d ion's spin.", "The remaining notes are on the crystal's structure and ground state.", "r²SCAN+rVV10 can choose the wrong magnetic order, or give one to a crystal that really has none."], "caution": "The crystal's structure or ground state is in some doubt; see the notes after the results.", "values": {"band_gap_eV": 1.74, "gap_type": "indirect", "least_direct_gap_eV": 1.85, "sizes_of_the_largest_moments_within_atomic_spheres_μB": {"Ru": 0.8}}, "structure": {"cell": {"a": 3.679, "b": 3.714, "c": 12.091}, "sites": [["Ru", "2a", 0, 0, 0], ["O", "2b", 0, 0.5, 0.5], ["Br", "4j", 0.5, 0, 0.3575]], "relaxed_in": "r²SCAN+rVV10", "starting_structure": "a calculated one from the Open Quantum Materials Database"}, "ground_state": {"method": "r²SCAN+rVV10", "program": "dft", "energy_above_hull_meV_per_atom": 0, "band_gap_eV": 0.75, "magnetic_order": "antiferromagnetic"}, "notes_on_the_results": {"notes": ["The remaining notes are on the crystal's structure and ground state.", "The ground state leaves out spin–orbit coupling, which is strong on Ru, and can change or remove the moments, and with them the order and any gap."]}, "run_times": {"this_property": ["HSE06 single point with band energies (8 atoms, 60 k-points, bands at 8 k-points, spin-polarised): 14 s on 16 vCPUs (AMD EPYC)."]}}